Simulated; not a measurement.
{"film": "amorphous In–Ga–Zn oxide (In:Ga:Zn = 3:1:1)", "defect": "one added H", "series": "Added H atoms in amorphous In–Ga–Zn oxide (In:Ga:Zn = 3:1:1), from site to site", "method": "Plane-wave PAW DFT in our DFT code, at the one k-point (¼, ¼, ¼) and at the film's own fixed lattice. r²SCAN found the structures, with the middle of a smooth cutoff at 330 eV in the searches and then at 540 eV. HSE06, DD-PBE0 and HISS are single points at those structures, at 510 eV. DD-PBE0 has 1/ε∞ = 0.26 of exact exchange, by the film's calculated ε∞, and HISS is a double range-separated hybrid. An even number of electrons was relaxed without spin, and then tested for a lower magnetic state in r²SCAN, but in the hybrids only at saddles with a narrow gap. \"HSE06, relaxed\" is no single point, but has each structure converged again in HSE06. At each charge DFT relaxed starting structures about the site, and for a full shell that stayed there a learned potential proposed more. The lowest form at the site was taken, which needn't be the lowest in the cell. Where hops were searched, it then settled, step by step, into any lower minimum that it reaches with its electrons kept, either over less than 0.2 eV or, if that minimum is no hop away, by a way no higher than its lowest hop. Values are for the settled form unless they say otherwise. H was searched throughout one sphere, of radius 3.5 Å about an O, so its forms lie at different places. At +1 it's a hydroxyl. At −1 it was searched as H⁻ on metal, and separately as a hydroxyl beside two electrons that metals trap within 4.2 Å of the H, and a level takes the lower of those in each method unless it says otherwise. That second search mostly began by drawing two metals together as the O between them made way. It had no learned potential, hops or settling, so how fast its form arises is unknown, and charge 0 wasn't started from it. A hop moves an O or H by over 1.5 Å to another site, or changes what an H is bonded to. It keeps any trapped electrons at every minimum and saddle on its way, and in r²SCAN has a barrier back of at least 0.15 eV. Its barrier is r²SCAN's highest saddle over the start, with no zero-point energy or correction for images. Where it has several, those within 0.1 eV of that one were tested too, and some lower ones, as where its prefactor is large. Its rate adds the waiting time over any of them that lengthens the wait by a quarter or more in some method. An untested one may still be the slowest. A rate is along that one way, and counts no time in any minimum but the start. A hop's end may fall further. A single hop may be undone, so these aren't the activation energies of diffusion. Climbing-image nudged elastic bands (NEBs) ran towards the likeliest neighbouring minima. A saddle was sought at each hump, and any that converged was relaxed down both sides, until saddles, or NEBs with no hump, joined the two ends, or a few rounds had run. The lowest hops found are given, with each sort of end in turn. Rates are from harmonic transition-state theory with quantum modes and no thermal expansion, times Skodje and Truhlar's tunnelling factor for a parabolic barrier. A prefactor is one saddle's rate divided by exp(−barrier/kT), so it includes the zero-point energy, which the barrier leaves out. Every method's rate has r²SCAN's prefactor, in which any other mode within 15 cm⁻¹ of zero counts as 15. The modes are the whole cell's, at the lower cutoff. Structures and charges are r²SCAN's. In, Ga and Zn count as bonded to O within 2.65, 2.35 and 2.5 Å, and to H within 2.45, 2.2 and 2.25. A bond to O is broken or made if it passes that by 0.15 Å on both sides. Coordinates are in Å from the O, the vacant site, the H or the middle of two H.", "film's_making": "The film is modelled by 8 cubic, periodic and stoichiometric cells of 168 atoms, with no surface and no hydrogen of their own. A learned potential cooled each from a melt, at 10 K/ps from 1,900 to 700 K, at no pressure. r²SCAN relaxed the cells to zero pressure, though a cube keeps a shear stress of about 1 GPa, and aged them: it put a vacancy (neutral, and +2) or a proton at each O, or a hydride beside each metal atom, relaxed, undid that and relaxed again, and kept any form that was over 0.04 eV lower with no O–O or metal–metal bond. A wider search can still find lower ones. A sputtered or ALD film isn't made so, and its structure may differ.", "known_errors": "At 34 sites r²SCAN's search was repeated with twice the effort and another seed. Of their 50 lowest barriers, 37 stayed within 0.05 eV. The rest moved by a median of 24%, and three several-fold, mostly as the defect began in another form. At the full cutoff and with opposite finite differences, 12 hops' r²SCAN prefactors moved by 0.08 of a decade (root mean square; 20%), but the harmonic approximation itself wasn't tested. Converged again in cells eight times as large, in r²SCAN at the lower cutoff, 61 barriers moved by 0.10 eV (root mean square; 12% of their mean), and most where the defect rearranges the film widely. Nine more had saddles whose filled level lay over r²SCAN's conduction edge or within 0.3 eV of it, and at least four of those ionised. Even with their electrons kept at the defect, the nine fell by 25% on average (17% in HSE06 at those structures), and two by over 75%. At the same structures, 31 r²SCAN barriers differed in VASP by 0.05 eV (root mean square; 6%). Against the RPA at the same structures, 36 barriers of defects with H were on average 12% lower in r²SCAN, and 7 to 8% in HSE06 and DD-PBE0, while HISS's scattered by 12%. For 24 of bare vacancies, the root mean square difference was 5% in HSE06 and DD-PBE0, 10% in r²SCAN and 14% in HISS. ", "lab_check": "We found no measurement of single hops in a film, or of H⁻'s, so only H⁺'s long-range diffusion was tested. For H⁺ in crystalline In₂O₃, HSE06's diffusivity at 450 °C was 6 times the measured one, within our bar of 30 times, but its activation energy was 44% (0.21 eV) too high, which misses our bar of 25%. In amorphous InGaZnO₄, HSE06's diffusivity (a geometric mean of eight cells) was off from four measured ones by a factor of 12 (from the logarithms' root mean square), within the bar of 30, being about 12 times too low at 100 °C and 19 times too high at 400. Its activation energy was 54% (0.44 eV) over the slope through those four, which misses the bar of 25%, and the other methods' were 46 to 68% over. The search was widened after the first comparison, in which HSE06 had a factor of 14 and 61%. The four are from one study, by way of a later paper's figure, of films rich in H whose ratio we took to be 1:1:1, and don't lie on one line: deuterium's slope up to 200 °C is 0.89 eV, and H's from 300 °C is 1.29. In crystalline ZnO, where we set no bar as measured slopes disagree, HSE06's diffusivity at 300 °C was about 85 times two measured ones, which traps may lower. Models of films' anneals and transistors' drift that were built on like calculations have missed their tests against measurements.", "cell": {"atoms": "In42 Ga14 Zn14 O98", "side_Å": 12.91, "film's_density_g/cm³": 6.27}, "site": "cell 7, site 124, an O that was chosen at random, apart from its cell's others", "charges": [{"charge": "+1", "start": {"hydrogen_is": "a hydroxyl", "hydrogen": [{"nearest_O_Å": 0.984, "next_O_Å": 1.93, "between_those_O_Å": 2.85, "nearest_O's_metals": "Ga at 1.92 Å (6 O), Zn at 2.03 Å (5 O), In at 2.59 Å (6 O)", "Bader_charge_e": 0.61}]}, "search": "19 relaxations at neighbouring places, 41 NEBs and 46 saddles, after pooling with another search in this cell", "hops": [{"hop": "the proton moves to another O", "saddles_on_the_way": 1, "H_moves_Å": [0.96], "film's_change": {"furthest_move": "Zn by 0.42 Å"}, "saddle": {"its_unstable_mode_moves_most": "H", "hydrogen": [{"nearest_O_Å": 1.202, "next_O_Å": 1.3, "between_those_O_Å": 2.49, "nearest_O's_metals": "Zn at 2.15 Å (4 O), In at 2.22 Å (6 O), In at 2.26 Å (5 O)", "Bader_charge_e": 0.61}], "atoms_within_3.5_Å_of_the_moving_H_xyz": "H 0.00 0.00 0.00; O 0.20 1.09 -0.47; O -0.40 -1.00 0.73; Zn 0.38 1.87 1.52; Zn -2.22 -0.30 1.08; Ga 0.55 -2.65 0.61; In -1.71 1.88 -1.28; O -0.97 0.95 2.51; O 1.50 -2.33 -1.04; In 0.39 -0.58 3.00; In 1.29 1.71 -2.35; O 1.82 -1.82 1.96; O 1.93 0.94 2.58; O -3.18 1.18 0.06", "imaginary_wavenumber_cm⁻¹": 1071}, "end": {"hydrogen_is": "a hydroxyl", "hydrogen": [{"nearest_O_Å": 0.983, "next_O_Å": 2.07, "between_those_O_Å": 2.96, "nearest_O's_metals": "In at 2.24 Å (6 O), In at 2.26 Å (5 O), Zn at 2.38 Å (4 O)", "Bader_charge_e": 0.6}]}, "end_over_the_start_eV": {"r²SCAN": 0.2, "HSE06": 0.24, "DD-PBE0": 0.24, "HISS": 0.22}, "barrier_eV": {"r²SCAN": 0.42, "HSE06": 0.49, "DD-PBE0": 0.5, "HISS": 0.59, "HSE06, relaxed": 0.49}, "barrier's_range_across_methods": {"eV": 0.17, "percent_of_their_mean": 35}, "zero-point_change_eV": -0.15, "rates": {"100 °C": {"prefactor_THz": 1800.0, "log10_of_the_rate_per_second": {"r²SCAN": 9.6, "HSE06": 8.7, "DD-PBE0": 8.5, "HISS": 7.3, "HSE06, relaxed": 8.6}, "range_in_decades": 2.3, "H's_rate_over_D's": 4.5}, "250 °C": {"prefactor_THz": 480.0, "log10_of_the_rate_per_second": {"r²SCAN": 10.7, "HSE06": 10.0, "DD-PBE0": 9.9, "HISS": 9.0, "HSE06, relaxed": 9.9}, "range_in_decades": 1.7, "H's_rate_over_D's": 3.0}, "400 °C": {"prefactor_THz": 240.0, "log10_of_the_rate_per_second": {"r²SCAN": 11.3, "HSE06": 10.7, "DD-PBE0": 10.6, "HISS": 10.0, "HSE06, relaxed": 10.7}, "range_in_decades": 1.3, "H's_rate_over_D's": 2.4}}, "notes": ["At the end, relaxing in HSE06 led to another structure, with a move of 1.3 Å, so that has no value."]}, {"hop": "the proton moves to another O", "saddles_on_the_way": 2, "H_moves_Å": [3.63], "film's_change": {"furthest_move": "O by 0.92 Å", "move_over_0.5_Å": "2 O, 1 In and 1 Zn", "bonds_broken": "2 In–O and 2 Ga–O", "bonds_made": "2 In–O and 1 Zn–O"}, "saddle": {"its_unstable_mode_moves_most": "H", "hydrogen": [{"nearest_O_Å": 1.219, "next_O_Å": 1.25, "between_those_O_Å": 2.46, "nearest_O's_metals": "Ga at 1.84 Å (4 O), Zn at 2.19 Å (5 O), In at 2.34 Å (6 O)", "Bader_charge_e": 0.6}], "atoms_within_3.5_Å_of_the_moving_H_xyz": "H 0.00 0.00 0.00; O -0.02 1.09 -0.54; O 0.17 -1.17 0.40; Ga 1.44 0.51 -1.50; O -0.07 0.99 2.17; Zn -1.89 0.94 1.29; In -1.35 -1.82 -1.11; Zn 0.98 -0.89 2.18; O -2.53 -0.56 0.14; O -0.21 -0.82 -2.59; In 1.08 2.40 1.06; Ga 1.50 -2.47 -0.22; O 2.59 1.31 -0.11; O 2.51 -1.06 -1.08; Zn -1.51 2.64 -0.94", "imaginary_wavenumber_cm⁻¹": 989}, "end": {"hydrogen_is": "a hydroxyl", "hydrogen": [{"nearest_O_Å": 0.986, "next_O_Å": 1.87, "between_those_O_Å": 2.84, "nearest_O's_metals": "Ga at 1.99 Å (5 O), Zn at 2.02 Å (5 O), In at 2.37 Å (6 O)", "Bader_charge_e": 0.6}]}, "end_over_the_start_eV": {"r²SCAN": 0.43, "HSE06": 0.5, "DD-PBE0": 0.5, "HISS": 0.54, "HSE06, relaxed": 0.5}, "barrier_eV": {"r²SCAN": 0.68, "HSE06": 0.76, "DD-PBE0": 0.77, "HISS": 0.84, "HSE06, relaxed": 0.77}, "barrier's_range_across_methods": {"eV": 0.16, "percent_of_their_mean": 21}, "zero-point_change_eV": -0.13, "rates": {"100 °C": {"prefactor_THz": 630.0, "log10_of_the_rate_per_second": {"r²SCAN": 5.6, "HSE06": 4.5, "DD-PBE0": 4.4, "HISS": 3.4, "HSE06, relaxed": 4.5}, "range_in_decades": 2.1, "H's_rate_over_D's": 4.6}, "250 °C": {"prefactor_THz": 170.0, "log10_of_the_rate_per_second": {"r²SCAN": 7.6, "HSE06": 6.9, "DD-PBE0": 6.9, "HISS": 6.1, "HSE06, relaxed": 6.9}, "range_in_decades": 1.5, "H's_rate_over_D's": 3.0}, "400 °C": {"prefactor_THz": 89.0, "log10_of_the_rate_per_second": {"r²SCAN": 8.8, "HSE06": 8.3, "DD-PBE0": 8.2, "HISS": 7.7, "HSE06, relaxed": 8.2}, "range_in_decades": 1.2, "H's_rate_over_D's": 2.4}}}, {"hop": "the proton moves to another O", "saddles_on_the_way": 1, "H_moves_Å": [2.16], "film's_change": {"furthest_move": "In by 0.93 Å", "move_over_0.5_Å": "1 In, 1 O and 1 Ga", "bonds_broken": "2 In–O and 1 Ga–O", "bonds_made": "2 In–O and 1 Ga–O"}, "saddle": {"its_unstable_mode_moves_most": "H", "hydrogen": [{"nearest_O_Å": 1.245, "next_O_Å": 1.27, "between_those_O_Å": 2.37, "nearest_O's_metals": "Ga at 1.91 Å (6 O), Zn at 1.97 Å (5 O), In at 2.37 Å (6 O)", "Bader_charge_e": 0.6}], "atoms_within_3.5_Å_of_the_moving_H_xyz": "H 0.00 0.00 0.00; O -0.80 -0.08 0.95; O 0.86 -0.69 -0.63; Ga 0.17 -1.73 0.89; O -0.14 2.55 -0.52; O 1.44 -0.81 2.21; Zn -2.55 0.81 1.11; In 2.76 -0.13 -1.25; O -1.25 -2.73 -0.44; In -0.01 0.52 3.10; Zn 0.06 2.86 1.43; Zn -2.53 -1.55 -1.46; O -1.45 -0.88 -2.91", "imaginary_wavenumber_cm⁻¹": 1391}, "end": {"hydrogen_is": "a hydroxyl", "hydrogen": [{"nearest_O_Å": 0.982, "next_O_Å": 1.98, "between_those_O_Å": 2.95, "nearest_O's_metals": "Ga at 1.99 Å (6 O), In at 2.21 Å (5 O), In at 2.50 Å (6 O)", "Bader_charge_e": 0.61}]}, "end_over_the_start_eV": {"r²SCAN": 0.04, "HSE06": 0.07, "DD-PBE0": 0.07, "HISS": 0.03, "HSE06, relaxed": 0.06}, "barrier_eV": {"r²SCAN": 1.07, "HSE06": 1.2, "DD-PBE0": 1.22, "HISS": 1.39, "HSE06, relaxed": 1.2}, "barrier's_range_across_methods": {"eV": 0.32, "percent_of_their_mean": 26}, "zero-point_change_eV": -0.18, "rates": {"100 °C": {"prefactor_THz": 39000.0, "log10_of_the_rate_per_second": {"r²SCAN": 2.1, "HSE06": 0.4, "DD-PBE0": 0.2, "HISS": -2.2, "HSE06, relaxed": 0.4}, "range_in_decades": 4.3, "H's_rate_over_D's": 10.2}, "250 °C": {"prefactor_THz": 4100.0, "log10_of_the_rate_per_second": {"r²SCAN": 5.3, "HSE06": 4.1, "DD-PBE0": 3.9, "HISS": 2.2, "HSE06, relaxed": 4.1}, "range_in_decades": 3.1, "H's_rate_over_D's": 3.8}, "400 °C": {"prefactor_THz": 1700.0, "log10_of_the_rate_per_second": {"r²SCAN": 7.2, "HSE06": 6.3, "DD-PBE0": 6.1, "HISS": 4.8, "HSE06, relaxed": 6.2}, "range_in_decades": 2.4, "H's_rate_over_D's": 2.7}}, "notes": ["Its prefactor is unusually large, as the modes are much softer at the saddle. The harmonic rate may be too high."]}]}, {"charge": "−1", "start": {"hydrogen_is": "H on metal", "hydrogen": [{"nearest_O_Å": 2.472, "its_metals": "Zn at 1.63 Å (3 O), Ga at 1.79 Å (4 O)", "Bader_charge_e": -0.44}]}, "search": "41 relaxations at neighbouring places, 12 NEBs and 21 saddles", "ionising": "It can give electrons to the conduction band, as it becomes a hydroxyl. In r²SCAN the lowest such way found has its top 1.21 eV over the start. That is only an upper bound, and has no rate, since the band lies well over its true edge at this k-point. That way is lower than any hop that was found at this charge, so in r²SCAN it would probably ionise first.", "hops": [{"hop": "H moves among the metals", "saddles_on_the_way": 1, "H_moves_Å": [2.69], "film's_change": {"furthest_move": "O by 1.65 Å", "move_over_0.5_Å": "3 O, 2 In, 1 Ga and 1 Zn", "bonds_broken": "3 In–O and 3 Ga–O", "bonds_made": "3 In–O and 2 Zn–O"}, "saddle": {"its_unstable_mode_moves_most": "H", "hydrogen": [{"nearest_O_Å": 2.106, "its_metals": "Ga at 1.57 Å (3 O), Zn at 1.96 Å (4 O), In at 2.28 Å (6 O)", "Bader_charge_e": -0.39}], "atoms_within_3.5_Å_of_the_moving_H_xyz": "H 0.00 0.00 0.00; Ga -0.78 -0.13 1.36; Zn -0.77 1.53 -0.95; O 0.66 -0.89 -1.79; In 2.19 -0.11 -0.62; O -1.40 1.60 1.00; O -1.17 -1.97 0.87; O 1.96 0.29 1.48; O 1.27 1.95 -1.07; O -1.52 0.72 -2.55; O 2.18 -2.32 0.15; O -0.95 -0.46 3.14; Ga -0.16 -0.28 -3.38", "imaginary_wavenumber_cm⁻¹": 128}, "end": {"hydrogen_is": "H on metal", "hydrogen": [{"nearest_O_Å": 2.293, "its_metals": "Ga at 1.57 Å (3 O), In at 2.27 Å (6 O)", "Bader_charge_e": -0.45}]}, "end_over_the_start_eV": {"r²SCAN": 0.48, "HSE06": 0.38, "DD-PBE0": 0.37, "HISS": 0.25, "HSE06, relaxed": 0.39}, "barrier_eV": {"r²SCAN": 1.29, "HSE06": 1.22, "DD-PBE0": 1.22, "HISS": 1.18, "HSE06, relaxed": 1.24}, "barrier's_range_across_methods": {"eV": 0.11, "percent_of_their_mean": 9}, "zero-point_change_eV": 0.03, "rates": {"100 °C": {"prefactor_THz": 0.14, "log10_of_the_rate_per_second": {"r²SCAN": -6.3, "HSE06": -5.4, "DD-PBE0": -5.4, "HISS": -4.8, "HSE06, relaxed": -5.5}, "range_in_decades": 1.5, "H's_rate_over_D's": 0.9}, "250 °C": {"prefactor_THz": 0.18, "log10_of_the_rate_per_second": {"r²SCAN": -1.2, "HSE06": -0.5, "DD-PBE0": -0.5, "HISS": -0.1, "HSE06, relaxed": -0.6}, "range_in_decades": 1.0, "H's_rate_over_D's": 0.9}, "400 °C": {"prefactor_THz": 0.2, "log10_of_the_rate_per_second": {"r²SCAN": 1.6, "HSE06": 2.2, "DD-PBE0": 2.2, "HISS": 2.5, "HSE06, relaxed": 2.1}, "range_in_decades": 0.8, "H's_rate_over_D's": 1.0}}}], "notes": ["It also shifts to and from a neighbouring place, over less than 0.2 eV and with too low a barrier back to count as a hop."]}], "note_on_the_runs": "A run of rough relaxations has up to four, with the time of all and the steps of the longest.", "run_times": ["rough r²SCAN relaxations of a search, in our DFT code, 18 runs (169 atoms): 118 to 719 s each on 8 vCPUs (AMD EPYC, Intel Xeon).", "rough r²SCAN bands, with their saddles and descents, in our DFT code, 53 runs (169 atoms): 129 to 2,527 s each on 8 vCPUs (AMD EPYC, Intel Xeon).", "a rough r²SCAN saddle and its descents, in our DFT code (169 atoms): 655 s on 4 vCPUs (Intel Xeon).", "r²SCAN saddle search and single point, in our DFT code, 5 runs (169 atoms): 261 to 998 s each on 8 vCPUs (AMD EPYC).", "single points in HSE06, DD-PBE0, HISS, with the search for lower states, in our DFT code, 2 runs (169 atoms): 40 to 42 s each on one H100.", "HSE06 saddle search and single point, in our DFT code (169 atoms): 30 s on one H100.", "r²SCAN relaxation and single point, in our DFT code, 4 runs (169 atoms): 215 to 358 s each on 8 vCPUs (AMD EPYC, AMD EPYC 9755).", "HSE06 relaxation and single point, in our DFT code (169 atoms): 28 s on one H100.", "the whole cell's rough r²SCAN force constants, by finite differences, in our DFT code, 5 runs (169 atoms): 162 to 218 s each on one H200.", "the whole cell's rough r²SCAN force constants, by finite differences, in our DFT code, 2 runs (169 atoms): 197 to 202 s each on one H100.", "single points in HSE06, DD-PBE0, HISS, with the search for lower states, in our DFT code, 6 runs (169 atoms): 38 to 55 s each on one H200.", "HSE06 saddle search and single point, in our DFT code, 3 runs (169 atoms): 30 to 34 s each on one H200.", "HSE06 relaxation and single point, in our DFT code, 3 runs (169 atoms): 21 to 28 s each on one H200.", "single points in r²SCAN, HSE06, DD-PBE0, HISS, with the search for lower states, in our DFT code, 2 runs (169 atoms): 41 s each on one H100."]}